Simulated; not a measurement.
{"formula": "InTeSe3", "space_group": "P2_1/m", "property": "surface energy and work function", "of": {"face": "(0 0 1)", "termination": "Se, with Te at 1.73 Å beneath it as cut"}, "method": {"name": "r²SCAN+rVV10 on a slab", "program": "dft", "known_error": "In our r²SCAN tests, work functions were 0.2 eV too low on average and up to 0.7 (37 faces of 16 crystals), and five elements' mean surface energies within 21% of measurement; compounds' are untested."}, "notes": ["The surface stress is rough: in our test on one face of a metal, it went from 0.8 to 1.9 N/m with the mesh and the thickness.", "Layers, chains or molecules can stay where the learned potential left them, with forces under the limit, so the outer atoms' moves are unsure.", "The cut isn't flat, but goes round some atoms.", "The cut breaks only long contacts, 7.4 Te–Se (3.18 Å) per nm², for the two new faces together.", "The slab is bare and stoichiometric. A learned potential (PET-OMat) chose its cut and starting positions, from which r²SCAN+rVV10 relaxed it, with its middle held. A reconstruction may have been missed, and no other thickness was tried.", "The values leave out spin–orbit coupling."], "caution": "Some of these results are doubtful; see the notes after them.", "values": {"surface_energy_J_per_m2": 0.31, "work_function_eV": 5.34, "tensile_surface_stress_averaged_over_directions_N_per_m": 0.0, "outer_atoms_move_out_from_slab_middle_A": {"Se": -0.04}}, "structure": {"cell": {"a": 6.949, "b": 3.885, "c": 10.322, "beta": 92}, "sites": [["In", "2e", 0.2238, 0.25, 0.0188], ["Te", "2e", 0.3395, 0.25, 0.6468], ["Se", "2e", -0.0731, 0.25, 0.8403], ["Se", "2e", 0.5812, 0.25, 0.142], ["Se", "2e", 0.7505, 0.25, 0.5205]], "relaxed_in": "r²SCAN+rVV10", "starting_structure": "a calculated one from the Alexandria database", "slab": {"atoms": 20, "thickness_A": 20.6, "surface_cell": {"a": 3.89, "b": 6.95, "gamma": 90.0}}}, "ground_state": {"method": "r²SCAN+rVV10", "program": "dft", "energy_above_hull_meV_per_atom": 63, "magnetic_order": "none"}, "notes_on_the_results": {"notes": ["Relaxing moves Se atoms by up to 1.6 Å, so the values are of a face that has rearranged, and may no longer end as it was cut.", "The remaining notes are on the crystal's structure and ground state.", "The crystal's relaxation moved far from the starting structure."]}, "run_times": {"this_property": ["The learned potential PET-OMat, first guess at the structure, which DFT may not use (10 atoms): 11 s on 4 vCPUs (AMD EPYC).", "The learned potential PET-OMat, screening and relaxations of candidate slabs, 3 runs (at most 112 atoms): from 47 s (1 face) to 12 min (14 faces) on 16 vCPUs (AMD EPYC), summing to 14 min.", "r²SCAN+rVV10 relaxation in a fixed cell, 3 runs (cell with vacuum): from 46 s (30 atoms, 30 k-points, 6 steps) to 1.7 min (20 atoms, 40 k-points, 11 steps) on 16 vCPUs (AMD EPYC), summing to 4.0 min.", "r²SCAN+rVV10 single point, 6 runs: from 25 s (10 atoms, 840 k-points) to 48 s (30 atoms, 70 k-points, cell with vacuum) on 16 vCPUs (AMD EPYC), summing to 3.0 min.", "Together these used 5.7 vCPU-hours.", "These runs were for 3 cuts of its faces together."]}}